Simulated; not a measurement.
{"formula": "Ca2Pd2AgAu5", "space_group": "P4/mbm", "property": "Bader charges", "method": {"name": "r²SCAN, with Bader's analysis of the density", "program": "our DFT code", "known_error": "In our tests on over 100 crystals, our DFT code's and VASP's mean charges of an element differed by 0.01 e in the median, and by about 0.3 e at most, in perchlorates, where our DFT code's match a calculation with all the electrons."}, "notes": ["A Bader charge is not an oxidation state: in a salt it's usually smaller, and in an alloy it also counts how the atoms share the space.", "Our own script averages the atoms' charges, and gives any maximum of the density on a bond between two like atoms of a non-metal or metalloid to those atoms.", "Electrons between the atoms, as in an electride, count as an atom's unless the density has a maximum there.", "The values leave out spin–orbit coupling."], "structure": {"cell": {"a": 9.567, "c": 4.234}, "sites": [["Ca", "4g", 0.1734, 0.6734, 0], ["Pd", "4g", 0.3744, 0.8744, 0], ["Ag", "2a", 0, 0, 0], ["Au", "2c", 0, 0.5, 0.5], ["Au", "8j", 0.0638, 0.2009, 0.5]], "relaxed_in": "r²SCAN", "starting_structure": "a calculated one from the Alexandria database"}, "values": {"mean_charges_e": {"Ca": 1.44, "Pd": -0.34, "Ag": 0.11, "Au": -0.46}, "mean_basin_volumes_Å3": {"Ca": 13.0, "Pd": 18.0, "Ag": 19.0, "Au": 22.6}}, "ground_state": {"method": "r²SCAN", "program": "our DFT code", "energy_above_hull_meV_per_atom": 20, "magnetic_order": "none"}, "run_times": {"this_property": ["Our DFT code, r²SCAN single point with Bader charges (20 atoms, 224 k-points): 28 s on 16 vCPUs (Intel Xeon)."]}}